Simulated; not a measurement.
{"formula": "Co2TiIn", "space_group": "Fm-3m", "property": "orbital make-up of the electronic states", "method": {"name": "r²SCAN, with Löwdin's projections of the states", "program": "our DFT code", "known_error": "In our tests on 61 crystals, our DFT code and VASP agreed within 0.05 eV on a centre and 1 point on a share nine times in ten, but another choice of orbitals often changes a share by 10 to 60% of itself, and typically moves a centre by 0.1 eV, or by 0.3 for an early metal's d and 0.7 for a metal's p."}, "notes": ["Our DFT code projects the states on free atoms' orbitals, made orthogonal by Löwdin's method, and our own script averages over energy, so counts and shares are approximate.", "A shell's centre is the mean energy of the middle 80% of its filled states, over all its element's atoms, and its marks are the means around their 10% and 90% points. Its count includes its share of the bonds, so a formally empty shell has one too.", "Energies are from the Fermi level, and states are counted down to −12 eV, or −17 for Ti 3d, In 5s and In 5p. A shell may have gaps between its marks, so its centre is a mean and needn't be a level. Weight in a distant band can pull a mark far out, and the centre too.", "Densities of states are of both spins, and are converged to about 5%, except beside narrow peaks and in dips. Those at the Fermi level are averaged over about 0.1 eV, so beside a steep edge they take in its tail.", "The rest of the states lies in shells that aren't named, such as most elements' outer s, or in no orbital, as between the atoms. Most metals' empty p shells aren't projected on, so their neighbours' counts and shares take in part of that weight.", "These states are calculated without spin–orbit coupling, which would split In 5p.", "The remaining notes are on the crystal's structure and ground state.", "r²SCAN can give a metal moments that are too large, or that the real one lacks, and can choose the wrong order."], "caution": "The crystal's structure or ground state is in some doubt; see the notes after the results.", "structure": {"cell": {"a": 6.079}, "sites": [["Co", "8c", 0.25, 0.25, 0.25], ["Ti", "4a", 0, 0, 0], ["In", "4b", 0.5, 0.5, 0.5]], "relaxed_in": "r²SCAN", "starting_structure": "a calculated one from the Open Quantum Materials Database"}, "values": {"filled_shells": {"Co 3d": {"electrons_per_atom": 7.8, "centre_eV": -2.29, "lower_mark_eV": -3.7, "upper_mark_eV": -1.2}, "Ti 3d": {"electrons_per_atom": 2.9, "centre_eV": -2.17, "lower_mark_eV": -4.7, "upper_mark_eV": -0.8}, "In 5s": {"electrons_per_atom": 1.2, "centre_eV": -7.03, "lower_mark_eV": -8.7, "upper_mark_eV": -3.5}, "In 5p": {"electrons_per_atom": 2.8, "centre_eV": -3.44, "lower_mark_eV": -5.9, "upper_mark_eV": -1.2}}, "states_at_the_fermi_level_per_eV_per_atom": 0.29, "mean_states_per_eV_per_atom_in_ranges_from_the_fermi_level": {"−1.5 to 0 eV": 0.85, "−0.3 to 0 eV": 0.27, "0 to 0.3 eV": 0.37, "0 to 1.5 eV": 0.8}, "shares_at_the_fermi_level_percent": {"Co 3d": 47, "Ti 3d": 31, "In 5p": 12, "In 5s": 1, "the rest": 10}, "states_at_the_fermi_level_per_eV_per_atom_of_its_element": {"Co 3d": 0.28, "Ti 3d": 0.36, "In 5s": 0.008, "In 5p": 0.15}}, "ground_state": {"method": "r²SCAN", "program": "our DFT code", "energy_above_hull_meV_per_atom": 0, "magnetic_order": "antiferromagnetic"}, "notes_on_the_results": {"notes": ["Within 1.5 eV of the Fermi level the density of states, per eV and atom and averaged over about 0.1 eV, is highest (2.65) at the lower end of that range. Within 1.5 eV of the Fermi level it is lowest (0.27) at −0.15 eV.", "The remaining notes are on the crystal's structure and ground state.", "In its magnetic order, a distortion strains the crystal by up to 2.2%, which is averaged out in the structure that is given."]}, "run_times": {"this_property": ["Our DFT code, r²SCAN single point with density of states (8 atoms, 384 k-points, 2,475-point k-mesh for the density of states, spin-polarised): 29 s on 16 vCPUs (AMD EPYC)."]}}